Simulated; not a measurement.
{"formula": "Cs2Cd3ScF12", "space_group": "R-3m", "property": "magnetocrystalline anisotropy and orbital moments", "method": {"name": "r²SCAN with spin–orbit coupling, by second variation with a local stand-in for r²SCAN's exchange–correlation kernel in the spins' response", "program": "dft", "known_error": "On 20 ferromagnetic metals in our tests, given their measured structures and orders, it had the measured easy direction for 15 and the anisotropy constant within a factor of two for 10, but another order can reverse its sign."}, "notes": ["These values belong to the calculated collinear order, which may well not be the real one, and another order would have others.", "The finest k-mesh has 1,000 points, with 188 empty bands and a smearing of 0.1 eV.", "An element's sites are numbered as they come in the structure.", "The remaining notes are on the crystal's structure and ground state.", "r²SCAN can give a metal moments that are too large, or that the real one lacks, and can choose the wrong order."], "caution": "The crystal's structure or ground state is in some doubt; see the notes after the results.", "values": {"anisotropy_constant_MJ_per_m3": null}, "structure": {"cell": {"a": 7.815, "c": 19.488}, "sites": [["Cs", "6c", 0, 0, 0.3557], ["Cd", "9d", 0.5, 0, 0.5], ["Sc", "3a", 0, 0, 0], ["F", "18h", 0.1238, 0.8762, 0.9431], ["F", "18h", 0.1306, 0.8694, 0.1997]], "relaxed_in": "r²SCAN", "starting_structure": "a calculated one from the Alexandria database"}, "ground_state": {"method": "r²SCAN", "program": "dft", "energy_above_hull_meV_per_atom": 41, "magnetic_order": "ferromagnetic", "kind_of_order_is_decided_in_this_method": false}, "notes_on_the_results": {"notes": ["None of the figures below is given as a value, since it is an oxide or a halide that comes out as a metal, which is often false and then spoils the anisotropy.", "Spin–orbit coupling is added to the collinear state by second variation. In r²SCAN the spin moments within atomic spheres are Cd 0.07, F2 0.10 μB.", "The spins come out lying in the plane at right angles to c. Along c they cost 0.0077 meV per magnetic atom more, so K = −0.0108 MJ/m³, to within about 0.0022 from the k-points and their smearing.", "Orbital moments within atomic spheres, in second variation, with the spins along c and then along a, and positive where parallel to the atom's spin: Cd 0.017 and 0.008; F2 −0.004 and −0.001 μB.", "The remaining notes are on the crystal's structure and ground state.", "The magnetic order is undecided, since a rougher run with opposed spins, which are slight within the atomic spheres, ended near or below parallel spins and wasn't followed up.", "The crystal's carriers and moments are those of holes in its anions' p bands. A functional without exact exchange spreads such holes too far, and so can a hybrid on the same symmetric structure. A real crystal would probably trap them, on single anions or in bonds between two, and not be a magnetic metal."]}, "run_times": {"this_property": ["r²SCAN single point with force-theorem magnetic anisotropy, 2 runs (18 atoms, 5×5×5 k-mesh, spin-polarised): 89 s and 5.5 min (10×10×10 k-mesh for the non-self-consistent bands) on 16 vCPUs (Intel Xeon).", "pymatgen, Ewald sums of magnetic dipoles: 1 s on 4 vCPUs (Intel Xeon).", "Together these used 1.9 vCPU-hours."]}}